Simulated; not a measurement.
{"step": "CCHCHCHCHC* → CCHCHCHCC* + H*", "covered_by": "N*, 4 in the cell, or 3.9 a nm²", "face": "Ir(111)", "about": "Part of a network of reactions for the thermal atomic layer deposition of Ir on itself. The slab was cut from the crystal at rev-vdW-DF2's lattice (a = 3.859 Å), and is 11.1 Å thick, with its lowest 67% of atoms held. In rev-vdW-DF2's tests of this slab with Cl, CO and an adatom, a finer k-mesh than the energies' moved an energy of adsorption by up to 0.02 eV (1.0%), a wider cell (where the site was the same) by 0.05 eV (2.3%), and more held layers by 0.06 eV (2.9%), where the percentages are of those energies' mean size.", "method": "Plane-wave PAW DFT in our DFT code. rev-vdW-DF2 made the structures and vibrations, from starts that learned potentials proposed, and r²SCAN+rVV10, optB88-vdW and RPBE are single points on those structures. optB88-vdW is close kin to rev-vdW-DF2, so their agreement shows little. RPBE has no dispersion, so it binds large fragments too weakly, to the slab and to each other. A star marks what is adsorbed. Energies are electronic, with no zero-point energy unless they say so. PET-MAD ran with D3 dispersion. The slab is Ir96, with its lowest 64 atoms held, in a cell of 1.03 nm² by 30 Å, with a dipole correction. Its k-mesh is 2×2 shifted for structures and 3×3 shifted for energies, which are extrapolated from a Gaussian smearing of 0.2 eV. Each energy had a search for lower electronic states. rev-vdW-DF2's also tested for a magnet, and the other methods have spin only where it found one. In a bond or a structure the slab's atoms are marked (s) and the layer's (l), and z is from the slab's highest atom under the layer alone. Atoms count as bonded within 1.22 times the sum of their covalent radii plus 0.1 Å, and hollows of different stacking aren't told apart. Wavenumbers are with the slab held still, so by the reduced mass the stretch of a bond to one of its atoms is too low, by up to about half where that atom is much the lighter. The layer is held still too, so the stretch of a heavy atom's bond to one of its light atoms can be several times too low. The layer's copies are spectators, and whatever the equation names is added to them. Every structure has that same count, which stay whole on the slab but are arranged anew, and its energy is taken against the layer alone, as its own search arranged it, which needn't be the lowest way. What is added can squeeze the spectators into the rest of a small cell, which can cost more than on a wide face at this coverage. Only a metal atom that is added, bare or in a complex, may bond to spectators, and not if one of its ligands is their like. Any other bond to one counts as another species, and so as another step. Whether such a layer would form, or last at a process's temperature, isn't tested here. Each reactant and product is at its lowest found, in a cell of its own with the whole layer.", "the_layer_alone_in_rev-vdW-DF2": {"copies_by_their_bonds": {"N to 3 Ir": 4}}, "search": "The learned potential PET-MAD began 18 scans and 40 guesses with the bonds half made, tried tops in 112 further arrangements of the spectators, and refined the lowest. DFT tried 3 of its lowest paths, and a lower one may exist. Moves between sites, of the spectators too, are taken to be faster than the step.", "known_errors": ["Against 15 barriers of small molecules on Ru, Rh, Ir and NiAl, derived from measurements (three are those of functionals that match molecular beams, one of them RPBE), the mean absolute error was 0.41 eV (46% of the mean size) in rev-vdW-DF2, 0.50 (55%) in r²SCAN+rVV10, 0.35 (39%) in optB88-vdW and 0.16 (18%) in RPBE. On average rev-vdW-DF2 put the 7 from the gas 0.56 eV (77%) too low, the 5 splittings on the surface 0.29 eV (31%) too low and the 3 recombinations 0.28 eV (22%) too high. In rev-vdW-DF2, 29 differences between them of over 0.2 eV (0.87 on average) were 58% off, and 86% had the right sign. So rev-vdW-DF2 missed our pass mark (0.2 eV and 25%, with differences under 50% off and 85% right in sign). RPBE met it. Trends between faces are barely tested. No measured case had a halogen, a precursor or a large ligand, or was on Mo or a silicide.", "That check is of clean faces. Among spectators only two values were checked, water's binding among O on Ru and CO's barrier to burning among O on Rh (with 0.44 of a layer, against the measured 0.5), and the mean absolute error was 0.18 eV (20% of the mean size) in rev-vdW-DF2, 0.33 (37%) in r²SCAN+rVV10, 0.18 (21%) in optB88-vdW and 0.27 (30%) in RPBE. These are too few for a pass.", "A lower arrangement may exist. A fragment that is no step's reactant has seldom had such a start.", "Of 161 random states and tops on covered faces, a search twice as long from another seed found one lower by over 0.1 eV for 29 (18%), by 1.12 eV at most, and only a higher one for 25. It found one for 1 of the 2 that had none.", "In 14 random cases with no spin in the narrower cells, VASP's r²SCAN+rVV10 gave the saddles' heights over their two ends within 0.008 eV of this program's on average (1.0% of their mean size), and 0.04 eV at worst."], "outcome": "The top is a saddle that was converged on DFT's forces, with a negative curvature along its mode. DFT relaxations from its two sides gave the structures before and after it. Those could stop at 0.05 eV/Å, so either may be a shelf and no true minimum.", "top_above_the_reactants_eV": {"covered": {"rev-vdW-DF2": 1.63, "r²SCAN+rVV10": 1.84, "optB88-vdW": 1.52, "RPBE": 1.32, "range": "0.52 eV, 33% of their mean size (0.32 eV without RPBE)"}, "clean": {"rev-vdW-DF2": 1.58, "r²SCAN+rVV10": 1.74, "optB88-vdW": 1.5, "RPBE": 1.29}}, "top_above_the_products_eV": {"covered": {"rev-vdW-DF2": 1.15, "r²SCAN+rVV10": 1.27, "optB88-vdW": 1.18, "RPBE": 1.18, "range": "0.12 eV, 10% of their mean size (0.12 eV without RPBE)"}, "clean": {"rev-vdW-DF2": 1.11, "r²SCAN+rVV10": 1.19, "optB88-vdW": 1.16, "RPBE": 1.16}}, "reaction_energy_eV": {"covered": {"rev-vdW-DF2": 0.49, "r²SCAN+rVV10": 0.56, "optB88-vdW": 0.34, "RPBE": 0.15, "range": "0.41 eV, 106% of their mean size (0.22 eV without RPBE)", "signs": "agree"}, "clean": {"rev-vdW-DF2": 0.47, "r²SCAN+rVV10": 0.55, "optB88-vdW": 0.34, "RPBE": 0.12}}, "rise_of_the_top_from_the_clean_face_eV": {"rev-vdW-DF2": 1.03, "r²SCAN+rVV10": 1.15, "optB88-vdW": 1.0, "RPBE": 1.05, "range": "0.15 eV, 14% of their mean size (0.15 eV without RPBE)", "signs": "agree"}, "rates": {"about": "By transition-state theory, at kT/h over the highest in free energy of the top and the two sides, with no tunnelling, diffusion or count of equivalent paths. Where two fragments meet, a constant is per site, and is to be multiplied by both coverages. The adsorbate's atoms vibrate harmonically on a rigid slab, with imaginary modes and those under 50 cm⁻¹ raised to that, which understates the entropy of what is loosely bound. They leave out the layer's own vibrations and the entropy of its arrangements.", "°C": [200, 300, 400], "forward": {"rev-vdW-DF2_zero_point_change_to_the_top_eV": -0.19, "rev-vdW-DF2_prefactor_over_the_top_at_300_°C_per_s": "5.4e+13", "log10_rate_constant_per_s": {"rev-vdW-DF2": [-1.7, 1.1, 3.0], "r²SCAN+rVV10": [-3.9, -0.7, 1.5], "optB88-vdW": [-0.5, 2.0, 3.9], "RPBE": [1.6, 3.8, 5.4], "range": [5.5, 4.5, 3.9], "range_without_RPBE": [3.4, 2.7, 2.4]}}, "backward": {"rev-vdW-DF2_zero_point_change_to_the_top_eV": -0.07, "rev-vdW-DF2_prefactor_over_the_top_at_300_°C_per_s": "6.9e+12", "log10_rate_constant_per_s": {"rev-vdW-DF2": [1.4, 3.4, 4.8], "r²SCAN+rVV10": [0.0, 2.3, 3.9], "optB88-vdW": [1.0, 3.1, 4.6], "RPBE": [1.1, 3.2, 4.6], "range": [1.4, 1.1, 0.9], "range_without_RPBE": [1.4, 1.1, 0.9]}}}, "in_rev-vdW-DF2": {"apart": {"CCHCHCHCHC*": "C to 3 Ir (×2); C to 1 Ir (×4)", "CCHCHCHCC*": "C to 3 Ir (×2); C to 1 Ir", "H*": "H to 1 Ir"}, "along_the_path": {"before": {"eV_against_the_top_on_the_structures_mesh": -1.02, "parting_C8–H9_Å": 1.1, "bonded": "C to 3 Ir (×2); C to 1 Ir (×2)"}, "top": {"eV_against_the_top_on_the_structures_mesh": 0.0, "parting_C8–H9_Å": 1.41, "bonded": "C to 3 Ir (×2); C to 1 Ir; H to 1 Ir"}, "after": {"eV_against_the_top_on_the_structures_mesh": -0.75, "parting_C8–H9_Å": 2.5, "bonded": "C to 3 Ir (×2); C to 1 Ir; H to 1 Ir"}}, "at_the_top": {"bonds_to_the_slab_Å": {"C1–Ir(s)": [2.01, 2.03, 2.05], "C8–Ir(s)": [2.13], "H9–Ir(s)": [1.89], "C10–Ir(s)": [1.95, 2.02, 2.22]}, "own_bonds_Å": {"C1–C2": 1.41, "C2–C4": 1.39, "C4–C6": 1.4, "C6–C8": 1.4, "C8–C10": 1.4}, "bader_charge_e": -0.48, "bader_charges_e": {"C1": -0.35, "C2": 0.01, "C4": 0.02, "C6": 0.04, "C8": -0.17, "C10": -0.31}, "work_function_eV": {"the_layer_alone": 5.93, "with_it": 4.86}, "wavenumbers_cm-1": "1170i 88 183 192 329 343 381 403 448 474 537 563 659 716 803 820 856 931 988 1076 1158 1172 1193 1329 1398 1455 1537 3055 3069 3099", "to_the_nearest_spectators_Å": ["H9–N(l) 2.67", "C10–N(l) 3.01", "H3–N(l) 3.32"], "structure_Å": "C1 0.00 0.00 1.32; C2 -0.05 0.26 2.71; H3 0.00 1.31 3.00; C4 -0.12 -0.72 3.70; H5 -0.06 -0.40 4.75; C6 -0.24 -2.08 3.41; H7 -0.20 -2.81 4.21; C8 -0.52 -2.54 2.12; H9 -1.83 -2.20 1.73; C10 -0.20 -3.64 1.31; Ir(s) -0.05 -1.72 0.21; Ir(s) -1.39 0.64 -0.01; Ir(s) 1.36 0.56 -0.05; Ir(s) -2.75 -1.85 0.11; Ir(s) -1.41 -4.20 -0.10; Ir(s) 1.32 -4.22 0.13; N(l) -4.19 -1.08 1.22; N(l) 2.79 -3.30 1.17; N(l) 1.31 3.71 1.12"}}, "run_times": ["a search for a fragment's layers with the learned potential PET-MAD (116 atoms): 1,474 s on 16 vCPUs (AMD EPYC).", "anneals by molecular dynamics, and relaxations with a learned potential, and not DFT (100 atoms): 90 s on one shared H100.", "relaxations with a learned potential, and not DFT (100 atoms): 1 s on one shared H100.", "rev-vdW-DF2 relaxation of a slab in our DFT code, 5 runs (100 atoms): 60 to 115 s each on 16 vCPUs (AMD EPYC, Intel Xeon).", "rev-vdW-DF2 single point on a slab in our DFT code, with a search for lower electronic states, 4 runs (100 to 110 atoms): 46 to 1,058 s each on 16 vCPUs (AMD EPYC, Intel Xeon).", "a search for a fragment's poses with the learned potential PET-MAD (106 atoms): 338 s on 16 vCPUs (AMD EPYC).", "a search for a step's saddles with the learned potential PET-MAD, 2 runs (106 to 110 atoms): 600 to 1,124 s each on 16 vCPUs (AMD EPYC).", "a search for a fragment's poses among spectators with the learned potential PET-MAD (110 atoms): 319 s on 16 vCPUs (AMD EPYC).", "rev-vdW-DF2 search for a saddle and its ends in our DFT code, with the learned potential PET-MAD choosing the steps (110 atoms): 2,312 s on 16 vCPUs (Intel Xeon).", "r²SCAN+rVV10 single point on a slab in our DFT code, with a search for lower electronic states, 2 runs (100 to 110 atoms): 320 to 398 s each on 16 vCPUs (AMD EPYC).", "optB88-vdW single point on a slab in our DFT code, with a search for lower electronic states, 2 runs (100 to 110 atoms): 111 to 189 s each on 16 vCPUs (AMD EPYC, Intel Xeon).", "RPBE single point on a slab in our DFT code, with a search for lower electronic states, 2 runs (100 to 110 atoms): 104 to 135 s each on 16 vCPUs (AMD EPYC, Intel Xeon).", "rev-vdW-DF2 force constants of an adsorbate by finite differences in our DFT code, 2 runs (110 atoms): 1,160 to 1,180 s each on 16 vCPUs (AMD EPYC)."]}